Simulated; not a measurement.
{"property": "core-level binding energies and their shifts (XPS)", "surface": "bare Si₀.₅Ge₀.₅(100), with buckled dimers (p(2×2))", "species": "AlMe2Cl (chlorodimethylaluminium), after a reaction on the surface. It is split into CH3AlCl (bonded to the surface's Ge and Si) and CH3 (bonded to the surface's Si). Within the adsorbate 1 Al–C bond opened.", "structure_from": "r²SCAN+rVV10 in our DFT code relaxed it, after a search with a learned potential. That search was for the whole adsorbate and met this product on the way, so other products may lie lower, and the barrier to it wasn't calculated. In that functional it lies at -2.41 eV from the clean slab and the free adsorbate.", "series": ["Core levels of the products of the adsorption of the methylaluminium chlorides on bare Si₀.₅Ge₀.₅(100), with buckled dimers (p(2×2)), changing the number of Cl", "Core levels of the products of the adsorption of compounds of Al on bare Si₀.₅Ge₀.₅(100), with buckled dimers (p(2×2)), changing the ligands", "Core levels of the products of the adsorption of AlMe2Cl on the bare (100) faces of group IV, changing the crystal", "Core levels of the products of the adsorption of AlMe2Cl on Si₀.₅Ge₀.₅(100), changing how the surface is ended"], "slab": "The slab was cut from the bulk crystal, with 7 atomic layers and an H-capped back. The lowest 2 layers and their H are held. Here its cell has 28 Si, 28 Ge, 22 H, Al, 2 C and Cl in all, on 1.22 nm², which makes 0.82 of the added species per nm². The alloy is one random arrangement, with each layer half Ge and every dimer Si–Ge, whereas Ge gathers at a real face.", "definition": "A binding energy is the energy that takes one electron out of that atom's core shell, with the other electrons relaxed and the nuclei held, as in the main line of an X-ray photoelectron spectrum (XPS). It counts from the clean face's vacuum level, with the substrate's own lines held where they are on the clean face, as spectra are aligned in practice. A measured spectrum counts from the sample's Fermi level, and so lies several eV lower, so it's the distances between the lines here, the substrate's included, that compare with one. A shift is this line less the other, so that a positive one is a higher binding energy. Its initial-state part is the change in the depth of the shell's Kohn–Sham level without a hole, and its final-state part is the rest, which is negative where the hole is better screened. Satellites, multiplets and vibrations are left out.", "method": "Plane-wave PAW DFT in VASP 6.6.1, in r²SCAN, HSE06 and PBEsol, all on that one structure, with a cutoff of 450 eV, real-space projectors, Gaussian smearing of 0.05 eV, a shifted 2×2 mesh, and the Coulomb kernel cut off across the vacuum. The PAW files are Si_GW, Ge_d, H, Al_GW, C and Cl_GW. Each energy is the difference of two self-consistent total energies, with and without the hole (ΔSCF). The hole is spherical and has no spin, and the rest of the core is frozen. The runs have no spin. The electron leaves the slab. Our own classical correction turns the thin slab, with a hole in every cell, into a thick solid with one hole. It treats the hole as a charge in a layered dielectric (after Komsa and Pasquarello, Phys. Rev. Lett. 110, 095505, 2013), whose permittivity is the slab's own answer to a field in r²SCAN. With a hole the bands' fillings are held, with few or no empty bands, so VASP's warnings of too few bands and of their order are expected. The energy is minimised until a step gains under 3 meV, or for at most 16 steps (twice, if those still gain over 30), in PBEsol from the ground state's orbitals, and then in each other functional from the last one's. That aims at the state which grows out of the ground state, though where the hole pulls an empty level down, electrons can drift into it. Ge's 3d shell is in the valence, so a hole in its 3p shell stands in for one in 3d. HSE06 took one point of that mesh, plus r²SCAN's change from there to the whole mesh. Charges are Bader's, from critic2, and count the hole's own. They're only a rough guide to a shift, since a hole makes its atom's basin swell, and the border between two atoms of one element moves easily. So a species' gain of Bader electrons overstates what the hole draws from the slab, most of all where its atom is bonded to the surface. A bond here is a distance within about 0.4 Å of the sum of two covalent radii. For H that is 0.3 Å, so a line's fragment may be named without an H that bridges to the surface.", "scale": "The calculation gives only differences, so each functional is made to match one measured line of each element, which no shift depends on: Al 2p3/2 at 72.7 eV from the Fermi level in aluminium (as given by Preobrajenski et al., 2021), with HSE06 made to match r²SCAN on AlCl3 gas instead; Cl 2p3/2 at 207.39 eV in HCl gas (as given by Beach, 1985); C 1s at 290.84 eV in CH4 gas (as given by Wang and Chong, 2025); Si 2p3/2 at 107.1 eV in SiH4 gas (our estimate from the 107.3 eV that Ozaki et al., 2016 give for Si 2p, which we take for the doublet's centre); Ge 3d5/2 at 36.85 eV in GeH4 gas (our estimate from the unresolved doublet's 36.9 eV in Perry and Jolly, 1973, on a later calibration). ", "known_errors": "Our lab check was on bare and ended faces of Si, Ge, diamond and SiC, small organic molecules on Si and Ge, and bare III–V faces. r²SCAN missed 31 measured shifts between two lines of one element in one sample by 0.12 eV on average, or 25% of their mean size (HSE06 by 0.12 eV and PBEsol by 0.14 eV), and by 0.6 at most, and had the right sign in 24 of the 25 of 0.2 eV or more. It missed 6 distances between lines of unlike elements by 0.17 eV on average, or 0.06% (HSE06 by 0.16 eV and PBEsol by 0.24 eV), and by 0.3 at most. In a change of those from one species or surface to another it missed by 0.23 eV, or 25% of the changes' mean size. That met our own marks. It had no case like this one, with such a species on this sort of substrate, so these values' errors may be larger. The scale of Al is set in a metallic crystal, and carries over to other materials less well. On such scales r²SCAN's binding energies of gases were off from measurements by -0.1 to +0.1 eV for Sn, -1.2 to -0.3 eV for Ti, -1.1 to -0.3 eV for Cr, +0.3 to +0.4 eV for Fe and +0.2 to +0.9 eV for Co (at most 0.3%), and no other element was tested. A distance between such a line and another element's has that error too, and shifts between like compounds should be surer. On the molecules by which we chose the PAW files, r²SCAN's shifts differed on average from those of all-electron PySCF, whose whole core relaxes, by 0.15 eV for Al (6%; 6 molecules; 0.09 eV in the final-state part alone), 0.09 eV for Cl (3%; 7 molecules; 0.03 eV in the final-state part alone), 0.05 eV for C (1%; 10 molecules; 0.03 eV in the final-state part alone), 0.18 eV for Si (7%; 6 molecules; 0.11 eV in the final-state part alone) and 0.04 eV for Ge (1%; 5 molecules; 0.10 eV in the final-state part alone). In tests on a few insulators and semiconductors, a line moved by 0.03 eV on average and 0.16 at most with the holes twice as far apart, at the same coverage (21 holes, in PBEsol); by 0.03 eV on average and 0.10 at most with a thicker slab (9 holes, in PBEsol); by 0.01 eV on average and 0.08 at most with a finer k-mesh (15 holes, in PBEsol); by 0.03 eV on average and 0.13 at most with a cutoff of 600 eV and exact projectors (9 holes, in r²SCAN). Between our thin slabs of one compound, the distance of the substrate's own lines from each other varies by up to about 0.4 eV (0.7 in SrTiO₃). No shift of a surface species from a free molecule was checked against measurements, and such a one also has the error of the face's vacuum level. The lines are for this coverage, and include the field of the species in the other cells. In three PBEsol tests outside metals, a quarter of the coverage moved a line by 0.14 to 0.37 eV, or 14 to 27% of the species' change to the vacuum level. A line also depends on its structure: bonds 0.02 Å shorter moved one molecule's Hf 4f by 0.22 eV.", "substrate": {"about": "Its own lines are of a hole on one atom near the clean slab's middle, which is only 4 Å under its outermost atoms, moved by their initial-state shifts to the mean of that element's atoms there.", "binding_energy_eV": {"Si 2p3/2": {"r²SCAN": 104.21, "HSE06": 104.23, "PBEsol": 104.29}, "Ge 3d5/2": {"r²SCAN": 33.92, "HSE06": 33.94, "PBEsol": 33.93}}, "standard_deviation_of_those_atoms'_levels_in_r²SCAN_eV": {"Si": 0.13, "Ge": 0.08}, "electronic_permittivity_in_the_slab's_middle_in_r²SCAN": 13.6, "change_of_the_vacuum_level_from_the_clean_face's_in_r²SCAN_eV": -0.59}, "lines": [{"line": "Al 2p3/2", "atom": "Al1", "which_is": "Al in CH3AlCl, bonded to C and Cl, and to Ge of the surface", "atoms_like_it_with_itself": 1, "bond_lengths_ang": {"C": [1.93], "Cl": [2.24], "surface Ge": [2.4]}, "height_over_the_clean_face's_outermost_heavy_atom_ang": 1.0, "binding_energy_eV": {"r²SCAN": 79.24, "HSE06": 79.25, "PBEsol": 79.02}, "shifts": [{"from": "free AlMe2Cl's Al bonded to 2 C and Cl", "eV": {"r²SCAN": -1.22, "HSE06": -1.18, "PBEsol": -1.35}, "initial-state_part_in_r²SCAN_eV": 1.62, "final-state_part_in_r²SCAN_eV": -2.84}], "in_r²SCAN": {"bader_charge_without_and_with_the_hole_e": [2.04, 1.33], "species'_gain_of_bader_electrons_with_the_hole": 1.27, "correction_for_the_hole's_images_already_included_eV": 2.37}}, {"line": "Cl 2p3/2", "atom": "Cl2", "which_is": "Cl in CH3AlCl, bonded to Al, and to Si of the surface", "atoms_like_it_with_itself": 1, "bond_lengths_ang": {"Al": [2.24], "surface Si": [2.44]}, "height_over_the_clean_face's_outermost_heavy_atom_ang": 1.4, "binding_energy_eV": {"r²SCAN": 204.96, "HSE06": 204.9, "PBEsol": 204.81}, "shifts": [{"from": "free AlMe2Cl's Cl bonded to Al", "eV": {"r²SCAN": -0.39, "HSE06": -0.42, "PBEsol": -0.55}, "initial-state_part_in_r²SCAN_eV": 2.16, "final-state_part_in_r²SCAN_eV": -2.55}], "in_r²SCAN": {"bader_charge_without_and_with_the_hole_e": [-0.79, -0.08], "species'_gain_of_bader_electrons_with_the_hole": 0.35, "correction_for_the_hole's_images_already_included_eV": 2.49}}, {"line": "C 1s", "atom": "C3", "which_is": "C in CH3, bonded to 3 H, and to Si of the surface", "atoms_like_it_with_itself": 1, "bond_lengths_ang": {"H": [1.09, 1.09, 1.09], "surface Si": [1.88]}, "height_over_the_clean_face's_outermost_heavy_atom_ang": 1.3, "binding_energy_eV": {"r²SCAN": 288.84, "HSE06": 288.82, "PBEsol": 288.83}, "shifts": [{"from": "free AlMe2Cl's C bonded to 3 H and Al", "eV": {"r²SCAN": -1.06, "HSE06": -1.12, "PBEsol": -1.17}, "initial-state_part_in_r²SCAN_eV": 0.95, "final-state_part_in_r²SCAN_eV": -2.01}], "in_r²SCAN": {"bader_charge_without_and_with_the_hole_e": [-0.75, -1.37], "species'_gain_of_bader_electrons_with_the_hole": 0.24, "correction_for_the_hole's_images_already_included_eV": 2.56}}, {"line": "C 1s", "atom": "C4", "which_is": "C in CH3AlCl, bonded to 3 H and Al", "atoms_like_it_with_itself": 1, "bond_lengths_ang": {"H": [1.09, 1.09, 1.1], "Al": [1.93]}, "height_over_the_clean_face's_outermost_heavy_atom_ang": 1.8, "binding_energy_eV": {"r²SCAN": 288.88, "HSE06": 288.88, "PBEsol": 288.84}, "shifts": [{"from": "free AlMe2Cl's C bonded to 3 H and Al", "eV": {"r²SCAN": -1.03, "HSE06": -1.06, "PBEsol": -1.15}, "initial-state_part_in_r²SCAN_eV": 0.96, "final-state_part_in_r²SCAN_eV": -1.99}], "in_r²SCAN": {"bader_charge_without_and_with_the_hole_e": [-0.81, -1.44], "species'_gain_of_bader_electrons_with_the_hole": 0.36, "correction_for_the_hole's_images_already_included_eV": 2.65}}, {"line": "Si 2p3/2", "atom": "Si5", "which_is": "surface Si bonded to Si and 2 Ge, and to C of the species", "atoms_like_it_with_itself": 1, "bond_lengths_ang": {"Si": [2.35], "Ge": [2.41, 2.46], "species C": [1.88]}, "height_over_the_clean_face's_outermost_heavy_atom_ang": -0.4, "binding_energy_eV": {"r²SCAN": 104.43, "HSE06": 104.46, "PBEsol": 104.49}, "shifts": [{"from": "the substrate's own line", "eV": {"r²SCAN": 0.22, "HSE06": 0.24, "PBEsol": 0.19}, "initial-state_part_in_r²SCAN_eV": 0.01, "final-state_part_in_r²SCAN_eV": 0.21}], "in_r²SCAN": {"bader_charge_without_and_with_the_hole_e": [0.93, -0.2], "correction_for_the_hole's_images_already_included_eV": 2.31}}, {"line": "Ge 3d5/2", "atom": "Ge6", "which_is": "surface Ge bonded to 2 Si and Ge, and to Al of the species", "atoms_like_it_with_itself": 1, "bond_lengths_ang": {"Si": [2.46, 2.49], "Ge": [2.46], "species Al": [2.4]}, "height_over_the_clean_face's_outermost_heavy_atom_ang": -0.4, "binding_energy_eV": {"r²SCAN": 34.01, "HSE06": 34.07, "PBEsol": 34.02}, "shifts": [{"from": "the substrate's own line", "eV": {"r²SCAN": 0.09, "HSE06": 0.13, "PBEsol": 0.09}, "initial-state_part_in_r²SCAN_eV": 0.05, "final-state_part_in_r²SCAN_eV": 0.04}], "in_r²SCAN": {"bader_charge_without_and_with_the_hole_e": [-0.78, -1.12], "correction_for_the_hole's_images_already_included_eV": 2.31}}, {"line": "Si 2p3/2", "atom": "Si7", "which_is": "surface Si bonded to 2 Si and Ge, and to Cl of the species", "atoms_like_it_with_itself": 1, "bond_lengths_ang": {"Si": [2.36, 2.36], "Ge": [2.49], "species Cl": [2.44]}, "height_over_the_clean_face's_outermost_heavy_atom_ang": -0.7, "binding_energy_eV": {"r²SCAN": 104.96, "HSE06": 105.09, "PBEsol": 104.97}, "shifts": [{"from": "the substrate's own line", "eV": {"r²SCAN": 0.75, "HSE06": 0.86, "PBEsol": 0.68}, "initial-state_part_in_r²SCAN_eV": 0.71, "final-state_part_in_r²SCAN_eV": 0.04}], "in_r²SCAN": {"bader_charge_without_and_with_the_hole_e": [0.14, -0.65], "correction_for_the_hole's_images_already_included_eV": 2.26}}], "agreement_of_the_functionals": {"shifts_whose_sign_they_agree_on": 6, "shifts_whose_sign_they_disagree_on": 0, "other_shifts_within_0.1_eV_of_zero_in_one_or_more": 1, "their_mean_span": "0.12 eV, or 17% of the shifts' mean size"}, "clean_face's_top_atoms'_binding_energies_in_r²SCAN_eV": ["Ge bonded to Si and 2 Ge, 0.0 Å deep: 33.40", "Si bonded to 3 Ge, 0.9 Å deep: 104.36", "Ge bonded to 2 Si and Ge, 0.0 Å deep: 33.38", "Ge bonded to 3 Si, 0.1 Å deep: 33.32", "Si bonded to Si and 2 Ge, 0.9 Å deep: 104.31", "Si bonded to 2 Si and Ge, 0.9 Å deep: 104.28", "Ge bonded to Si and 3 Ge, 1.5 Å deep: 33.81", "Si bonded to Si and 3 Ge, 1.6 Å deep: 104.17"], "structure": {"about": "In Å, with z along the outward normal. The atoms with lines are numbered, and the rest of the species and the slab's nearest atoms follow.", "cell_ang": [[11.067, 0.0, 0.0], [0.0, 11.067, 0.0], [0.0, 0.0, 23.0]], "atoms": ["Al1 0.00 0.00 0.00", "Cl2 -1.15 -1.88 0.41", "C3 4.14 -2.50 0.30", "C4 -0.90 1.52 0.79", "Si5 3.69 -2.00 -1.46", "Ge6 1.94 -0.27 -1.38", "Si7 -0.74 -2.98 -1.73", "H -0.80 1.48 1.88", "H -1.97 1.52 0.56", "H -0.46 2.46 0.45", "H 4.51 -1.65 0.87", "H 4.92 -3.26 0.26", "H 3.28 -2.93 0.82", "Si 2.65 -3.71 -2.70", "Si -2.75 -3.88 -2.57", "Si 0.11 -1.09 -2.86", "Ge 5.48 -0.86 -2.58", "Ge 2.77 1.70 -2.60", "Ge 1.03 -4.61 -1.05", "Ge 6.50 0.88 -1.06", "Si -2.08 -7.15 -1.91", "Ge -1.41 -5.09 -4.17", "Si 1.44 -2.42 -4.25", "Ge -2.86 -9.26 -2.69", "Ge 0.03 -6.35 -2.56", "Ge -3.75 -5.58 -1.08"]}, "run_times": ["the ground state of a slab in VASP, in PBEsol and then r²SCAN, with its answer to a field (82 atoms): 643 s on 16 vCPUs (AMD EPYC).", "the ground state of a slab in VASP, in PBEsol and then r²SCAN and then HSE06 (82 atoms): 956 s on 16 vCPUs (AMD EPYC).", "a core hole of a slab in VASP, in PBEsol and then r²SCAN, 7 runs (82 atoms): 352 to 643 s each on 16 vCPUs (AMD EPYC, Intel Xeon).", "a core hole of a slab in VASP, in PBEsol and then r²SCAN and then HSE06, 7 runs (82 atoms): 557 to 1,017 s each on 16 vCPUs (AMD EPYC, Intel Xeon)."]}